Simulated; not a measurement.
{"formula": "MgV4O8", "space_group": "Pm", "property": "piezoelectric response", "method": {"name": "r²SCAN+U (U = 1 eV on V), from the Berry phases and stresses of strained cells, the Born charges and the vibrations at Γ, at 0 K, with those charges from Berry phases, and with the electronic permittivity in HSE06, in its magnetic order", "program": "dft", "known_error": "In our tests of r²SCAN on three crystals like wurtzite, d₃₃ was 2 to 20% from the measured one, and a soft crystal's coefficients, or those whose electrons' and atoms' parts largely cancel, can be much further off; none of those tests was on a magnet."}, "notes": ["Perturbation theory here doesn't take r²SCAN with spin, so the electronic permittivity, on which k² and g rest in part, is HSE06's. In our tests HSE06's electronic permittivity was 5% below the measured one in MnO, and 7 to 25% below PBEsol+U's in four oxides.", "The coefficients are the independent ones of one domain, in Voigt's notation, with x along a and y in the plane of a and b. e is for a held strain, and d for a free crystal. Both change sign in the inverted crystal.", "The remaining notes are on the crystal's structure and ground state.", "In our tests on oxides, the gap in r²SCAN with a U missed measured ones by 0.5 eV on average, and was about as often too wide as too narrow.", "r²SCAN+U can choose the wrong magnetic order, or give one to a crystal that really has none."], "caution": "The crystal's structure or ground state is in some doubt; see the notes after the results.", "structure": {"cell": {"a": 5.079, "b": 3.005, "c": 9.021, "beta": 89.36}, "sites": [["Mg", "1a", 0, 0, 0], ["V", "1a", 0.0001, 0, 0.3075], ["V", "1a", 0.6039, 0, 0.7773], ["V", "1b", 0.1146, 0.5, 0.5756], ["V", "1b", 0.5065, 0.5, 0.08], ["O", "1a", 0.2525, 0, 0.4465], ["O", "1a", 0.3714, 0, 0.9533], ["O", "1a", 0.71, 0, 0.1727], ["O", "1a", 0.9385, 0, 0.6717], ["O", "1b", 0.1506, 0.5, 0.1717], ["O", "1b", 0.4157, 0.5, 0.6862], ["O", "1b", 0.7829, 0.5, 0.9134], ["O", "1b", 0.8606, 0.5, 0.4178]], "relaxed_in": "r²SCAN+U (U = 1 eV on V)", "starting_structure": "a calculated one from the Materials Project"}, "values": {"largest_longitudinal_e_C_per_m2": 1.1, "largest_longitudinal_d_pC_per_N": 7.1, "largest_shear_d_pC_per_N": 14.0, "size_of_hydrostatic_d_pC_per_N": 1.3, "largest_longitudinal_g_mV_m_per_N": 30.6, "largest_thickness_coupling_k2_percent": 1.4, "largest_shear_thickness_coupling_k2_percent": 3.4, "largest_clamped_film_e31f_C_per_m2": 1.42, "largest_harvesting_figure_GPa": 8.7, "e_C_per_m2": {"e11": 0.06, "e12": -0.5, "e13": 0.15, "e15": -0.02, "e24": -0.13, "e26": -0.98, "e31": -0.54, "e32": -1.16, "e33": 0.62, "e35": 0.13}, "d_pC_per_N": {"d11": 0.5, "d12": -2.3, "d13": 1.7, "d15": -1.4, "d24": -2.3, "d26": -13.8, "d31": -3.6, "d32": -4.7, "d33": 7.0, "d35": -0.6}, "elastic_constants_GPa": {"C11": 246, "C12": 103, "C13": 121, "C22": 290, "C23": 83.6, "C33": 210, "C44": 81.5, "C55": 53.8, "C66": 71.6, "C15": 29.3, "C25": 27.0, "C35": 56.6, "C46": -4.3}}, "ground_state": {"method": "r²SCAN+U", "program": "dft", "energy_above_hull_meV_per_atom": 81, "magnetic_order": "ferromagnetic"}, "notes_on_the_results": {"notes": ["The longitudinal e is largest in size along (x, y, z) = (0.52, 0.81, 0.26), at −1.10 C/m². Of that, +0.13 comes from the electrons with the atoms held, and −1.23 from the atoms' shifts.", "A plate's most nearly longitudinal thickness vibration has a coupling k² of up to 1.4%, with the plate's normal along (x, y, z) = (0.60, 0.77, 0.21). Along it, the static permittivity with the cell held is 32.0, and the stiffness against stretching is 273 GPa. A shear thickness vibration's k² is up to 3.4%, with the normal along b. Its motion is along (x, y, z) = (0.91, 0.00, 0.40), with an e of 0.95 C/m² in size and a stiffness at zero field of 70.0 GPa. The static permittivity along that normal is 40.6.", "In a film that its substrate holds in the plane, the transverse coefficient e₃₁,f, which is the charge on its faces for a stretch in the plane, is up to 1.42 C/m² in size, with the film's normal along (x, y, z) = (0.10, 0.00, 0.99). With that normal, e₃₁,f is −1.42 C/m² for a stretch along (x, y, z) = (0.00, 1.00, 0.00), against −0.84 for one across that. Of the −1.42, +0.04 comes from the electrons with the atoms held, and −1.46 from the atoms' shifts. The harvesting figure e₃₁,f²/ε is up to 8.7 GPa, with the normal along c, where e₃₁,f is 1.40 C/m² in size and the film's relative permittivity is 25.7.", "In size, the largest longitudinal d is 7.1 pC/N, along c. The largest voltage coefficient g of a plate with electrodes on its faces, which is d over the free crystal's permittivity, both along its normal, is 30.6 mV m/N, along (x, y, z) = (−0.11, 0.00, 0.99). The largest shear coefficient of any cut is 14.0 pC/N in size, with the field along b, and the shear in a plane that contains the field. The hydrostatic coefficient, which is the polarisation that an equal pressure on all sides gives, is 1.3 pC/N in size.", "For comparison, the crystal was relaxed again and calculated wholly in PBEsol, with a U of 2.4 eV on V. Its volume there is 0.4% smaller. Its gap on the k-mesh is then 0.39 eV. That gives a largest longitudinal e of 1.06 C/m² and d of 8.7 pC/N. That relaxation, and any run in PBEsol with phonons or Berry phases, count in this record's times, but not in its values.", "The remaining notes are on the crystal's structure and ground state.", "Another structure of this formula, one from the Materials Project in space group C2/m, lies 14 meV per atom below the crystal."]}, "run_times": {"this_property": ["r²SCAN+U finite-difference Γ-point phonons with their ground state (13 atoms, 270 k-points, spin-polarised): 17 min on 16 vCPUs (AMD EPYC).", "r²SCAN+U single point with Berry-phase polarisation, 62 runs (13 atoms, spin-polarised): from 23 s (384 k-points) to 1.8 min (675 k-points) on 16 vCPUs (AMD EPYC), summing to 45 min.", "HSE06 single point (13 atoms, 60 k-points, spin-polarised): 7.7 min on 16 vCPUs (AMD EPYC).", "HSE06 DFPT permittivity and Born charges with their ground state (13 atoms, 60 k-points, further k-points of its own for the field's response, spin-polarised): 3.8 min on 32 vCPUs (AMD EPYC).", "PBEsol+U single point, 5 runs (13 atoms, spin-polarised): from 10 s (40 k-points, light settings) to 43 s (270 k-points) on 4 vCPUs (AMD EPYC), summing to 98 s.", "PBEsol+U single point (13 atoms, 320 k-points, spin-polarised): 18 s on 16 vCPUs (AMD EPYC).", "PBEsol+U search for the lowest filling of the orbitals, 2 runs (13 atoms, 30 k-points, spin-polarised, light settings): 9 to 61 s each on 4 vCPUs (AMD EPYC).", "PBEsol+U relaxation (13 atoms, 144 k-points, spin-polarised, 6 steps): 19 s on 16 vCPUs (AMD EPYC).", "PBEsol+U single point with band energies, 2 runs (13 atoms, 270 k-points, spin-polarised): 14 s (bands at 12 k-points) and 37 s (bands at 263 k-points) on 16 vCPUs (AMD EPYC).", "PBEsol+U DFPT Γ-point phonons, permittivity and Born charges with their ground state (13 atoms, 270 k-points, further k-points of its own for the field's response, spin-polarised): 3.6 min on 16 vCPUs (AMD EPYC).", "PBEsol+U single point with Berry-phase polarisation, 9 runs (13 atoms, 675 k-points, spin-polarised): 24 to 79 s each on 16 vCPUs (AMD EPYC), summing to 7.3 min.", "Together these used 24 vCPU-hours."]}}